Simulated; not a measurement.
{"formula": "NaNiPuSe3", "space_group": "Cmcm", "property": "relaxed structure and formation energy", "method": {"name": "r²SCAN", "program": "dft", "known_error": "On compounds of Pa to Cm in our tests, with or without rVV10, it missed over 50 measured formation enthalpies by 0.07 to 0.08 eV per atom and 147 volumes by 2.2% on average."}, "notes": ["A learned potential took the relaxation's first steps, and DFT finished it. No distortion of lower symmetry was looked for, except any that an order of spins or orbitals brings, so the crystal may be unstable against one.", "The values with spin–orbit coupling rest on a further run, with no atom moved and the spins started along c. All the others leave it out. With Pa to Cm we haven't tested the coupling's effect on the formation energy against measurement, and it can differ much between functionals and between programs.", "The hull is built from a list of measured and predicted phases of these elements, in the same method. Most of those were relaxed by a learned potential and then loosely by DFT, which in a few left the potential's cell as it was.", "In our tests the cohesive energies of 22 transition metals missed by 0.4 eV per atom on average, and a compound carries its elements' errors in proportion.", "In our tests the cohesive energies of Th to Cm missed by up to 1 eV per atom.", "The density takes Pu's mass number as 244.", "The states at the Fermi level are averaged over about 0.1 eV.", "A label such as Se1 counts that element's sites, in the structure's order.", "Our list of phases has no other structure of this formula, so none was compared.", "A partly filled 5f shell has several states in r²SCAN, and a calculation can end in one that is up to 0.1 eV per atom above the lowest, with another gap and another ranking of the magnetic orders.", "The moments on plutonium are the spins alone, without the orbital moment, which opposes the spin and is usually as large or larger. The real moments on plutonium, and their order, may be quite different, or they may vanish. With five 5f electrons plutonium's real moment is about 1 μB at most, and with six it is zero, so a larger spin here doesn't mean a larger real moment.", "Plutonium has no stable isotope, so this crystal is radioactive.", "r²SCAN puts the filled 5f levels of plutonium too high and the empty ones too low, which can close a gap.", "Without a U, r²SCAN can turn an insulating sulfide or selenide with moments into a metal, as r²SCAN did GaV₄S₈ in our tests, though most such metals had no gap in HSE06 either.", "r²SCAN can give a metal moments that are too large, or that the real one lacks, and can choose the wrong order."], "caution": "Some of these results are doubtful; see the notes after them.", "structure": {"cell": {"a": 4.116, "b": 13.167, "c": 10.775}, "sites": [["Na", "4c", 0, 0.2432, 0.25], ["Ni", "4c", 0, 0.5195, 0.25], ["Pu", "4a", 0, 0, 0], ["Se", "4c", 0, 0.9228, 0.25], ["Se", "8f", 0, 0.3658, 0.5783]], "relaxed_in": "r²SCAN", "before_relaxation": {"source": "a calculated one from the Alexandria database", "space_group": "Cmcm", "cell": {"a": 4.022, "b": 13.438, "c": 10.65}, "sites": [["Na", "4c", 0, 0.2447, 0.25], ["Ni", "4c", 0, 0.5259, 0.25], ["Pu", "4a", 0, 0, 0], ["Se", "4c", 0, 0.9254, 0.25], ["Se", "8f", 0, 0.3649, 0.573]]}}, "values": {"formation_energy_eV_per_atom": -1.243, "energy_above_hull_meV_per_atom": 72, "cohesive_energy_eV_per_atom": 4.0, "band_gap_eV": 0.0, "states_at_fermi_level_per_eV_per_atom": 0.62, "unenhanced_sommerfeld_coefficient_mJ_per_K2_per_mol_of_atoms": 1.47, "density_g_per_cm3": 6.4, "volume_Å3_per_atom": 24.33, "magnetic_order": "antiferromagnetic", "kind_of_order_is_decided_in_this_method": false, "net_moment_μB_per_formula_unit": 0.0, "formation_energy_with_spin_orbit_eV_per_atom": -1.244, "band_gap_with_spin_orbit_eV": 0.0, "states_at_fermi_level_with_spin_orbit_per_eV_per_atom": 0.59, "dimensions_of_bonding": 3, "is_polar": false, "nearest_neighbours_Å": {"Ni–Se": 2.39, "Pu–Se": 2.84, "Na–Se": 3.12}, "neighbours": {"Na": "6 Se (4 at 3.12 and 2 at 3.13 Å) [NaSe₆ trigonal prism]", "Ni": "4 Se (2 at 2.39 and 2 at 2.42 Å) [NiSe₄ tetrahedron, angles 102 to 116°]", "Pu": "6 Se (4 at 2.84 and 2 at 2.88 Å) [PuSe₆ octahedron, angles 87 to 93°]", "Se1": "2 Ni at 2.42 Å (116° apart), 2 Pu at 2.88 Å and 2 Na at 3.13 Å", "Se2": "1 Ni at 2.39 Å, 2 Pu at 2.84 Å and 2 Na at 3.12 Å"}, "shortest_distances_of_other_pairs_Å": {"Ni–Pu": 3.4, "Na–Ni": 3.59}, "lowest_mixture_of_other_formulas": [{"formula": "NaPuSe2", "space_group": "R-3m", "share_of_atoms": 0.667, "formation_energy_eV_per_atom": -1.799, "structure_is_by_analogy": true}, {"formula": "NiSe", "space_group": "P6_3/mmc", "share_of_atoms": 0.333, "formation_energy_eV_per_atom": -0.348, "structure_is_from": "the Materials Project"}], "energy_above_that_mixture_meV_per_atom": 72}, "notes_on_the_results": {"notes": ["Through its 6 Se, Na shares faces with 2 Na, edges with 3 Ni and 2 Pu, and corners with 2 Ni and 8 Pu. Through its 4 Se, Ni shares edges with 3 Na and 4 Pu, and corners with 2 Na and 2 Ni (Ni–Se–Ni 116°). Through its 6 Se, Pu shares edges with 2 Na, 4 Ni and 2 Pu, and corners with 8 Na and 2 Pu (Pu–Se–Pu 139°).", "The formation energy is relative to bcc Na, ferromagnetic fcc Ni, distorted δ-Pu (not its usual form, antiferromagnetic in r²SCAN, unlike the real metal) and trigonal Se.", "The magnetic order is undecided, since the lowest states are too close to rank with confidence."]}, "run_times": {"relaxation_and_ground_state": ["The learned potential PET-OMat, first guess at the structure, which DFT may not use (12 atoms): 12 s on 4 vCPUs (AMD EPYC).", "r²SCAN single point (12 atoms, 48 k-points, spin-polarised): 2.2 min on 4 vCPUs (Intel Xeon).", "r²SCAN single point, 18 runs (spin-polarised): from 48 s (12 atoms, 160 k-points, light settings) to 34 min (24 atoms, 96 k-points, light settings) on 16 vCPUs (Intel Xeon), summing to 2.2 h.", "r²SCAN relaxation, with its SCF unconverged, 4 runs (spin-polarised): from 4.6 min (12 atoms, 180 k-points) to 26 min (24 atoms, 162 k-points, 3 steps) on 16 vCPUs (Intel Xeon), summing to 59 min.", "r²SCAN relaxation, 3 runs (spin-polarised): from 18 min (24 atoms, 84 k-points, 7 steps) to 40 min (12 atoms, 324 k-points, 6 steps) on 16 vCPUs (Intel Xeon), summing to 81 min.", "r²SCAN relaxation, 2 runs (24 atoms, spin-polarised): 10 min (84 k-points, 4 steps) and 33 min (162 k-points, 6 steps) on 32 vCPUs (Intel Xeon).", "r²SCAN single point, with its SCF unconverged (24 atoms, 96 k-points, spin-polarised, light settings): 7.5 min on 16 vCPUs (Intel Xeon).", "r²SCAN single point with band energies, with its SCF unconverged (24 atoms, 162 k-points, bands at 99 k-points, spin-polarised): 11 min on 16 vCPUs (Intel Xeon).", "r²SCAN single point with band energies (24 atoms, 162 k-points, bands at 99 k-points, spin-polarised): 23 min on 32 vCPUs (Intel Xeon).", "r²SCAN single point with density of states (24 atoms, 63 k-points, 504-point k-mesh for the density of states, spin-polarised): 24 min on 16 vCPUs (Intel Xeon).", "r²SCAN+SOC single point with density of states (24 atoms, 63 k-points, 504-point k-mesh for the density of states): 31 min on 32 vCPUs (Intel Xeon).", "Together these used 136 vCPU-hours."]}}